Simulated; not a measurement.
{"formula": "NaBa3RhO6", "space_group": "R-3c", "property": "Bader charges", "method": {"name": "r²SCAN, with Bader's analysis of the density", "program": "our DFT code", "known_error": "In our tests on over 100 crystals, our DFT code's and VASP's mean charges of an element differed by 0.01 e in the median, and by about 0.3 e at most, in perchlorates, where our DFT code's match a calculation with all the electrons."}, "notes": ["Sites are numbered by element in the order of the structure's list, and are given only where an element's atoms differ by 0.05 e or more.", "A range is over the atoms of one site, which the magnetic order or its distortion makes unlike.", "A Bader charge is not an oxidation state: in a salt it's usually smaller, and in an alloy it also counts how the atoms share the space.", "Our own script averages the atoms' charges, and gives any maximum of the density on a bond between two like atoms of a non-metal or metalloid to those atoms.", "Electrons between the atoms, as in an electride, count as an atom's unless the density has a maximum there.", "The remaining notes are on the crystal's structure and ground state.", "Without a U, r²SCAN can turn an insulating oxide or halide with moments into a metal.", "r²SCAN can give a metal moments that are too large, or that the real one lacks, and can choose the wrong order."], "caution": "The crystal's structure or ground state is in some doubt; see the notes after the results.", "values": {"mean_charges_e": {"Na": 0.86, "Ba": 1.55, "Rh": 1.72, "O": -1.2}, "charges_of_unlike_sites_e": {"O": {"from": -1.23, "to": -1.16}}, "mean_basin_volumes_Å3": {"Na": 8.4, "Ba": 23.4, "Rh": 10.2, "O": 14.4}}, "structure": {"cell": {"a": 10.116, "c": 11.875}, "sites": [["Na", "6a", 0, 0, 0.25], ["Ba", "18e", 0.3582, 0, 0.25], ["Rh", "6b", 0, 0, 0], ["O", "36f", 0.0173, 0.1674, 0.4012]], "relaxed_in": "r²SCAN", "starting_structure": "a calculated one from the Open Quantum Materials Database"}, "ground_state": {"method": "r²SCAN", "program": "our DFT code", "energy_above_hull_meV_per_atom": 0, "magnetic_order": "ferromagnetic"}, "notes_on_the_results": {"notes": ["The remaining notes are on the crystal's structure and ground state.", "A distortion to a lower symmetry strains the crystal by up to 0.4% and shifts atoms by up to 0.05 Å, which is averaged out in the structure that is given.", "The ground state leaves out spin–orbit coupling, which is strong on Rh, and can change or remove the moments, and with them the order and any gap."]}, "run_times": {"this_property": ["Our DFT code, r²SCAN single point with Bader charges (44 atoms, 144 k-points, spin-polarised): 3.3 min on 16 vCPUs (AMD EPYC)."]}}